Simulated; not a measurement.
{"fragment": "I", "formula": "I", "covered_by": "I*, 13 in the cell, or 8.2 a nm²", "face": "MnP-type RhSi(011)", "about": "Part of a network of reactions for the thermal atomic layer deposition of RhSi on itself. The slab was cut from the crystal at rev-vdW-DF2's lattice (a = 5.570, b = 3.107, c = 6.393 Å), and is 7.0 Å thick, with its lowest 50% of atoms held and Si outermost. In rev-vdW-DF2 it had the lowest surface energy of 38 endings of 9 low-index faces that aren't polar, each in its smallest cell, at chemical potentials midway between those of the film's equilibria with its two neighbouring solids. In rev-vdW-DF2's tests of this slab with Cl, CO and an adatom, a finer k-mesh than the energies' moved an energy of adsorption by up to 0.02 eV (1.2%), and more held layers by 0.05 eV (3.8%), where the percentages are of those energies' mean size. The film is taken to be this form of the crystal, though it may grow in another, or be amorphous.", "method": "Plane-wave PAW DFT in our DFT code. rev-vdW-DF2 made the structures and vibrations, from starts that learned potentials proposed, and r²SCAN+rVV10, optB88-vdW and RPBE are single points on those structures. optB88-vdW is close kin to rev-vdW-DF2, so their agreement shows little. RPBE has no dispersion, so it binds large fragments too weakly, to the slab and to each other. A star marks what is adsorbed. Energies are electronic, with no zero-point energy unless they say so. PET-MAD ran with D3 dispersion. The slab is Rh48Si48, with its lowest 48 atoms held, in a cell of 1.58 nm² by 22.5 Å, with a dipole correction. Its k-mesh is 2×2 shifted for structures and 2×2 shifted for energies, which are extrapolated from a Gaussian smearing of 0.2 eV. Each energy had a search for lower electronic states. rev-vdW-DF2's also tested for a magnet, and the other methods have spin only where it found one. In a bond or a structure the slab's atoms are marked (s) and the layer's (l), and z is from the slab's highest atom under the layer alone. Atoms count as bonded within 1.22 times the sum of their covalent radii plus 0.1 Å, and hollows of different stacking aren't told apart. Wavenumbers are with the slab held still, so by the reduced mass the stretch of a bond to one of its atoms is too low, by up to about half where that atom is much the lighter. The layer is held still too, so the stretch of a heavy atom's bond to one of its light atoms can be several times too low. The layer's copies are spectators, and whatever the equation names is added to them. Every structure has that same count, which stay whole on the slab but are arranged anew, and its energy is taken against the layer alone, as its own search arranged it, which needn't be the lowest way. What is added can squeeze the spectators into the rest of a small cell, which can cost more than on a wide face at this coverage. Only a metal atom that is added, bare or in a complex, may bond to spectators, and not if one of its ligands is their like. Any other bond to one counts as another species, and so as another step. Whether such a layer would form, or last at a process's temperature, isn't tested here.", "the_layer_alone_in_rev-vdW-DF2": {"copies_by_their_bonds": {"I to 1 Si": 6, "I to 2 Rh and 1 Si": 4, "I to 2 Rh": 3}}, "known_errors": ["Against 9 binding energies of H, O and small molecules on Ru, Rh and Ir, derived from measurements, the mean absolute error was 0.33 eV (29% of the mean size) in rev-vdW-DF2, 0.49 (43%) in r²SCAN+rVV10, 0.33 (29%) in optB88-vdW and 0.29 (25%) in RPBE. In rev-vdW-DF2, all of them were too strong. RPBE's error is mostly that of NH₃ and two alkanes, which it binds too weakly or not at all. In rev-vdW-DF2, 7 differences between them of over 0.2 eV (0.61 on average) were 25% off, and 100% had the right sign. So rev-vdW-DF2 missed our pass mark (0.2 eV and 25%, with differences under 50% off and 85% right in sign). Trends between faces are barely tested. No measured case had a halogen, a precursor or a large ligand, or was on Mo or a compound.", "That check is of clean faces. Among spectators only two values were checked, water's binding among O on Ru and CO's barrier to burning among O on Rh (with 0.44 of a layer, against the measured 0.5), and the mean absolute error was 0.18 eV (20% of the mean size) in rev-vdW-DF2, 0.33 (37%) in r²SCAN+rVV10, 0.18 (21%) in optB88-vdW and 0.27 (30%) in RPBE. These are too few for a pass.", "A lower arrangement may exist. A fragment that is no step's reactant has seldom had such a start.", "Of 161 random states and tops on covered faces, a search twice as long from another seed found one lower by over 0.1 eV for 29 (18%), by 1.12 eV at most, and only a higher one for 25. It found one for 1 of the 2 that had none.", "In 14 random cases with no spin in the narrower cells, VASP's r²SCAN+rVV10 gave the saddles' heights over their two ends within 0.008 eV of this program's on average (1.0% of their mean size), and 0.04 eV at worst."], "search": "The learned potential PET-MAD relaxed 64 starts, and then 32 changes to the lowest. Some were set aside, as two spectators came within bonding distance (19 starts); it bonded to a spectator (6 starts); a spectator rose out of contact with the slab (1 start). Another learned potential relaxed the lowest again. DFT relaxed 5 of the proposed structures.", "reaction": "I(g) → I*", "its_energy_eV": {"covered": {"rev-vdW-DF2": -1.26, "r²SCAN+rVV10": -1.03, "optB88-vdW": -1.18, "RPBE": -0.26, "range": "1.00 eV, 107% of their mean size (0.23 eV without RPBE)", "signs": "agree"}, "clean": {"rev-vdW-DF2": -2.57, "r²SCAN+rVV10": -2.59, "optB88-vdW": -2.54, "RPBE": -1.91}}, "rise_from_the_clean_face_eV": {"rev-vdW-DF2": 1.31, "r²SCAN+rVV10": 1.56, "optB88-vdW": 1.36, "RPBE": 1.65, "range": "0.34 eV, 23% of their mean size (0.25 eV without RPBE)", "signs": "agree"}, "in_rev-vdW-DF2": {"bonded": "I to 2 Rh", "bonded_on_the_clean_face": "I to 2 Rh and 1 Si", "bonds_to_the_slab_Å": {"I1–Rh(s)": [2.66, 2.71]}, "bader_charge_e": -0.03, "work_function_eV": {"the_layer_alone": 5.02, "with_it": 5.01}, "wavenumbers_cm-1": "86 106 136", "to_the_nearest_spectators_Å": ["I1–I(l) 3.41", "I1–I(l) 3.56", "I1–I(l) 3.62"], "structure_Å": "I1 0.00 0.00 1.30; Rh(s) -0.90 1.03 -1.04; Rh(s) 1.19 -0.95 -0.88; I(l) -3.17 -0.05 2.55; I(l) 2.05 2.91 1.29; I(l) 3.38 -0.02 2.59"}, "run_times": ["a search for a fragment's layers with the learned potential PET-MAD (116 atoms): 2,621 s on 16 vCPUs (AMD EPYC).", "anneals by molecular dynamics, and relaxations with a learned potential, and not DFT, 2 runs (109 to 110 atoms): 103 s each on one shared H100.", "relaxations with a learned potential, and not DFT, 3 runs (109 to 110 atoms): 1 s each on one shared H100.", "rev-vdW-DF2 relaxation of a slab in our DFT code, 14 runs (109 to 110 atoms): 75 to 286 s each on 16 vCPUs (AMD EPYC, Intel Xeon).", "rev-vdW-DF2 single point on a slab in our DFT code, with a search for lower electronic states, 5 runs (109 to 110 atoms): 131 to 431 s each on 16 vCPUs (AMD EPYC, Intel Xeon).", "a search for a fragment's poses with the learned potential PET-MAD (97 atoms): 82 s on 16 vCPUs (Intel Xeon).", "a search for a fragment's poses among spectators with the learned potential PET-MAD (110 atoms): 289 s on 16 vCPUs (AMD EPYC).", "r²SCAN+rVV10 single point on a slab in our DFT code, with a search for lower electronic states, 2 runs (109 to 110 atoms): 225 to 226 s each on 16 vCPUs (AMD EPYC).", "optB88-vdW single point on a slab in our DFT code, with a search for lower electronic states, 2 runs (109 to 110 atoms): 42 to 73 s each on 16 vCPUs (AMD EPYC).", "RPBE single point on a slab in our DFT code, with a search for lower electronic states, 2 runs (109 to 110 atoms): 41 to 61 s each on 16 vCPUs (AMD EPYC).", "rev-vdW-DF2 force constants of an adsorbate by finite differences in our DFT code (110 atoms): 120 s on 16 vCPUs (AMD EPYC)."]}